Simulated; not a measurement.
{"formula": "GaSnSe2", "space_group": "I4/mcm", "property": "orbital make-up of the electronic states", "method": {"name": "r²SCAN+rVV10, with Löwdin's projections of the states", "program": "our DFT code", "known_error": "In our tests on 61 crystals, our DFT code and VASP agreed within 0.05 eV on a centre and 1 point on a share nine times in ten, but another choice of orbitals often changes a share by 10 to 60% of itself, and typically moves a centre by 0.1 eV, or by 0.3 for an early metal's d and 0.7 for a metal's p."}, "notes": ["Our DFT code projects the states on free atoms' orbitals, made orthogonal by Löwdin's method, and our own script averages over energy, so counts and shares are approximate.", "A shell's centre is the mean energy of the middle 80% of its filled states, over all its element's atoms, and its marks are the means around their 10% and 90% points. Its count includes its share of the bonds, so a formally empty shell has one too.", "Energies are from the Fermi level, and states are counted down to −17 eV. A shell may have gaps between its marks, so its centre is a mean and needn't be a level. Weight in a distant band can pull a mark far out, and the centre too.", "Densities of states are of both spins, and are converged to about 5%, except beside narrow peaks and in dips. Those at the Fermi level are averaged over about 0.1 eV, so beside a steep edge they take in its tail.", "The rest of the states lies in shells that aren't named, such as most elements' outer s, or in no orbital, as between the atoms.", "These states are calculated without spin–orbit coupling, which would split Se 4p and Sn 5p."], "structure": {"cell": {"a": 8.082, "c": 6.386}, "sites": [["Ga", "4b", 0, 0.5, 0.25], ["Sn", "4c", 0, 0, 0], ["Se", "8h", 0.162, 0.662, 0]], "relaxed_in": "r²SCAN+rVV10", "starting_structure": "a calculated one from the Alexandria database"}, "values": {"filled_shells": {"Ga 4s": {"electrons_per_atom": 1.1, "centre_eV": -8.63, "lower_mark_eV": -15.5, "upper_mark_eV": -4.7}, "Ga 4p": {"electrons_per_atom": 1.7, "centre_eV": null, "lower_mark_eV": null, "upper_mark_eV": -3.7}, "Sn 5s": {"electrons_per_atom": 1.8, "centre_eV": -7.11, "lower_mark_eV": -9.2, "upper_mark_eV": -2.0}, "Sn 5p": {"electrons_per_atom": 2.0, "centre_eV": -4.06, "lower_mark_eV": null, "upper_mark_eV": -0.8}, "Se 4p": {"electrons_per_atom": 4.4, "centre_eV": -4.66, "lower_mark_eV": -7.8, "upper_mark_eV": -2.9}}, "states_at_the_fermi_level_per_eV_per_atom": 0.3, "mean_states_per_eV_per_atom_in_ranges_from_the_fermi_level": {"−1.5 to 0 eV": 0.11, "−0.3 to 0 eV": 0.2, "0 to 0.3 eV": 0.45, "0 to 1.5 eV": 0.53}, "shares_at_the_fermi_level_percent": {"Sn 5p": 47, "Se 4p": 16, "Ga 4s": 15, "Ga 4p": 5, "Sn 5s": 5, "the rest": 12}, "states_at_the_fermi_level_per_eV_per_atom_of_its_element": {"Ga 4s": 0.17, "Ga 4p": 0.065, "Sn 5s": 0.063, "Sn 5p": 0.55, "Se 4p": 0.094}}, "ground_state": {"method": "r²SCAN+rVV10", "program": "our DFT code", "energy_above_hull_meV_per_atom": 91, "magnetic_order": "none"}, "notes_on_the_results": {"notes": ["Part of Ga 4p lies far down, among the s bands, which pull its lower mark down to −14.9 eV, and can pull its centre too, which comes out at −7.54 eV, so neither is given as a value.", "Part of Sn 5p lies far down, among the s bands, which pull its lower mark down to −9.9 eV, so that isn't given as a value.", "Within 1.5 eV of the Fermi level the density of states, per eV and atom and averaged over about 0.1 eV, is highest (0.69) at +1.35 eV. Within 1.5 eV of the Fermi level it is lowest (0.079) at −0.50 eV."]}, "run_times": {"this_property": ["Our DFT code, r²SCAN+rVV10 single point with density of states (8 atoms, 7×7×7 k-mesh, 13×13×13 k-mesh for the density of states): 19 s on 16 vCPUs (AMD EPYC)."]}}